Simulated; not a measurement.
{"step": "Zr(CH3)Cp2* → ZrCp2* + CH3*", "abbreviations": {"Cp": "cyclopentadienyl, C5H5"}, "face": "D0₂₃-ZrAl₃(110)", "about": "Part of a network of reactions for the thermal atomic layer deposition of ZrAl3 on itself. The slab was cut from the crystal at rev-vdW-DF2's lattice (a = 4.007, c = 17.296 Å), and is 8.6 Å thick, with its lowest 57% of atoms held and Al outermost. In rev-vdW-DF2 it had the lowest surface energy of 26 endings of 5 low-index faces that aren't polar, each in its smallest cell, at chemical potentials midway between those of the film's equilibria with its two neighbouring solids. In rev-vdW-DF2's tests of this slab with Cl, CO and an adatom, a finer k-mesh than the energies' moved an energy of adsorption by up to 0.03 eV (1.9%), a wider cell (where the site was the same) by 0.01 eV (0.7%), and more held layers by 0.05 eV (3.6%), where the percentages are of those energies' mean size. The film is taken to be this form of the crystal, though it may grow in another, or be amorphous.", "method": "Plane-wave PAW DFT in our DFT code. rev-vdW-DF2 made the structures and vibrations, from starts that learned potentials proposed, and r²SCAN+rVV10, optB88-vdW and RPBE are single points on those structures. optB88-vdW is close kin to rev-vdW-DF2, so their agreement shows little, and RPBE has no dispersion, so it binds large fragments too weakly. A star marks what is adsorbed. Each fragment is alone in its cell on a clean face, where a film that grows is crowded and rough. Energies are electronic, with no zero-point energy unless they say so. The slab is Al110Zr30, with its lowest 80 atoms held, in a cell of 2.45 nm² by 27.5 Å, with a dipole correction. Its k-mesh is 2×2 shifted for structures and 2×2 shifted for energies, which are extrapolated from a Gaussian smearing of 0.2 eV. Each energy had a search for lower electronic states. rev-vdW-DF2's also tested for a magnet, and the other methods have spin only where it found one. Wavenumbers are with the slab held still, so by the reduced mass the stretch of a bond to one of its atoms is too low, by up to about half where that atom is much the lighter. Reactants and products are each at their lowest found, and apart, from runs that aren't among those timed here. Atoms count as bonded within 1.22 times the sum of their covalent radii plus 0.1 Å, and hollows of different stacking aren't told apart.", "search": "The learned potential PET-MAD began 18 scans and 40 guesses with the bonds half made, and refined the lowest, which it also tried at 24 other places. Another learned potential climbed from 32 copies of the lowest tops. A second search began from a low pose of Zr(CH3)Cp2* that DFT had relaxed. DFT tried 6 of the lowest paths, and a lower one may exist. Moves between sites and conformers are taken to be faster than the step. One calculator jumped between all these structures, which is the likely cause of any warning on its trajectory's energy.", "known_errors": ["Against 15 barriers of small molecules on Ru, Rh, Ir and NiAl, derived from measurements (three are those of functionals that match molecular beams, one of them RPBE), the mean absolute error was 0.41 eV (46% of the mean size) in rev-vdW-DF2, 0.50 (55%) in r²SCAN+rVV10, 0.35 (39%) in optB88-vdW and 0.16 (18%) in RPBE. On average rev-vdW-DF2 put the 7 from the gas 0.56 eV (77%) too low, the 5 splittings on the surface 0.29 eV (31%) too low and the 3 recombinations 0.28 eV (22%) too high. In rev-vdW-DF2, 29 differences between them of over 0.2 eV (0.87 on average) were 58% off, and 86% had the right sign. So rev-vdW-DF2 missed our pass mark (0.2 eV and 25%, with differences under 50% off and 85% right in sign). RPBE met it. Trends between faces are barely tested. No measured case had a halogen, a precursor or a large ligand, or was on Mo or a silicide.", "In all 26 whole reactions that were checked against tabulated enthalpies (of metal halides, carbonyls and RuO₄), all four methods put the way from the gaseous precursor to the film too far uphill, by a mean 1.6 to 1.9 eV a molecule (47% to 57% of the mean size). Their spread doesn't show this error, and how it's shared among the steps is unknown.", "A random 162 steps were searched again on PET-MAD alone, about three times as hard and from another seed. In rev-vdW-DF2 its top was over 0.1 eV lower (about 14% of a typical barrier) in 24, and that much higher in 11. Only 10 of the lower ones were converged saddles that lead to the products, and those were at most 0.5 eV lower.", "As a test of the program alone, VASP made r²SCAN+rVV10 single points on the same structures for 1099 steps of smaller fragments without spin. Its barriers differed from our DFT code's by a mean 0.004 eV (0.6% of their mean size), and by at most 0.03."], "outcome": "The top is a saddle that was converged on DFT's forces, with a negative curvature along its mode. DFT relaxations from its two sides gave the structures before and after it. Those could stop at 0.05 eV/Å, so either may be a shelf and no true minimum.", "top_above_the_reactants_eV": {"rev-vdW-DF2": 0.48, "r²SCAN+rVV10": 0.54, "optB88-vdW": 0.45, "RPBE": 0.44, "range": "0.10 eV, 21% of their mean size (0.09 eV without RPBE)"}, "reaction_energy_eV": {"rev-vdW-DF2": -0.02, "r²SCAN+rVV10": -0.01, "optB88-vdW": 0.05, "RPBE": 0.08, "range": "0.10 eV, of values near zero (0.07 eV without RPBE)", "signs": "too near zero to tell"}, "rates": {"about": "By transition-state theory, at kT/h over the highest in free energy of the top and the two sides, with no tunnelling, diffusion or count of equivalent paths. Where two fragments meet, a constant is per site, and is to be multiplied by both coverages. The adsorbate's atoms vibrate harmonically on a rigid slab, with imaginary modes and those under 50 cm⁻¹ raised to that, which understates the entropy of what is loosely bound.", "°C": [200, 300, 400], "forward": {"rev-vdW-DF2_zero_point_change_to_the_top_eV": -0.03, "rev-vdW-DF2_prefactor_over_the_top_at_300_°C_per_s": "4.3e+12", "log10_rate_constant_per_s": {"rev-vdW-DF2": [7.8, 8.7, 9.3], "r²SCAN+rVV10": [7.2, 8.2, 8.9], "optB88-vdW": [8.2, 9.0, 9.5], "RPBE": [8.3, 9.1, 9.7], "range": [1.1, 0.9, 0.8], "range_without_RPBE": [1.0, 0.8, 0.6]}}, "backward": {"rev-vdW-DF2_zero_point_change_to_the_top_eV": 0.04, "rev-vdW-DF2_prefactor_over_the_top_at_300_°C_per_s": "5.9e+11", "log10_rate_constant_per_s": {"rev-vdW-DF2": [6.0, 7.0, 7.6], "r²SCAN+rVV10": [5.6, 6.6, 7.3], "optB88-vdW": [7.2, 7.9, 8.4], "RPBE": [7.6, 8.3, 8.8], "range": [2.0, 1.7, 1.5], "range_without_RPBE": [1.6, 1.3, 1.1]}}}, "in_rev-vdW-DF2": {"apart": {"Zr(CH3)Cp2*": "Zr to 2 Al; C to 1 Al", "ZrCp2*": "Zr to 5 Al; C to 1 Al", "CH3*": "C to 1 Al"}, "along_the_path": {"before": {"eV_against_the_top_on_the_structures_mesh": -0.33, "parting_Zr1–C2_Å": 2.52, "bonded": "Zr to 2 Al; C to 1 Al"}, "top": {"eV_against_the_top_on_the_structures_mesh": 0.0, "parting_Zr1–C2_Å": 3.12, "bonded": "Zr to 1 Al; C to 1 Al"}, "after": {"eV_against_the_top_on_the_structures_mesh": -0.28, "parting_Zr1–C2_Å": 4.55, "bonded": "Zr to 2 Al; C to 1 Al"}}, "at_the_top": {"bonds_to_the_slab_Å": {"Zr1–Al(s)": [2.88], "C2–Al(s)": [2.03]}, "own_bonds_Å": {"Zr1–H5": 2.2, "Zr1–C6": 2.5, "Zr1–C8": 2.48, "C6–C8": 1.42, "Zr1–C10": 2.47, "C8–C10": 1.42, "Zr1–C12": 2.48, "C10–C12": 1.43, "Zr1–C14": 2.51, "C6–C14": 1.42, "C12–C14": 1.42, "Zr1–C16": 2.47, "Zr1–C18": 2.49, "C16–C18": 1.43, "Zr1–C20": 2.51, "C18–C20": 1.42, "Zr1–C22": 2.5, "C20–C22": 1.42, "Zr1–C24": 2.48, "C16–C24": 1.42, "C22–C24": 1.42}, "bader_charge_e": -0.27, "bader_charges_e": {"Zr1": 1.6, "C2": -0.66, "C6": -0.17, "C8": -0.14, "C10": -0.17, "C12": -0.17, "C14": -0.15, "C16": -0.17, "C18": -0.17, "C20": -0.15, "C22": -0.17, "C24": -0.14}, "work_function_eV": {"clean": 4.21, "with_it": 3.66}, "largest_move_of_a_slab_atom_Å": 0.35, "wavenumbers_cm-1": "28i 38 44 54 59 78 84 93 95 157 204 237 272 274 294 311 328 354 437 587 591 596 599 601 603 768 774 775 777 786 800 825 827 827 828 864 874 877 887 990 992 1002 1004 1042 1043 1045 1053 1113 1113 1212 1240 1241 1313 1347 1349 1356 1359 1388 1412 1413 1418 1419 2611 2930 2991 3095 3096 3108 3111 3129 3132 3136 3137 3152 3159", "structure_Å": "Zr1 0.00 0.00 2.86; C2 -2.63 1.60 2.34; H3 -3.58 1.13 2.66; H4 -2.64 2.65 2.67; H5 -1.88 1.13 3.04; C6 2.23 0.71 3.72; H7 3.03 -0.02 3.81; C8 1.27 1.04 4.72; H9 1.22 0.62 5.72; C10 0.41 2.04 4.20; H11 -0.42 2.51 4.72; C12 0.84 2.34 2.87; H13 0.39 3.04 2.18; C14 1.97 1.53 2.59; H15 2.53 1.51 1.66; C16 -1.59 -1.30 4.23; H17 -2.37 -0.79 4.78; C18 -1.70 -1.82 2.90; H19 -2.56 -1.72 2.24; C20 -0.47 -2.45 2.57; H21 -0.23 -2.93 1.62; C22 0.40 -2.32 3.68; H23 1.42 -2.71 3.73; C24 -0.29 -1.63 4.71; H25 0.09 -1.41 5.70; Al(s) -0.13 0.08 -0.02; Al(s) -2.48 1.51 0.32"}}, "notes": ["Whatever has over nine atoms other than H is in a wider cell than the rest. Each energy is taken against its own cell's clean slab."], "run_times": ["a search for a fragment's poses with the learned potential PET-MAD (165 atoms): 2,291 s on 16 vCPUs (AMD EPYC).", "a search for a step's saddles with the learned potential PET-MAD, 2 runs (165 atoms): 2,106 to 2,151 s each on 16 vCPUs (AMD EPYC).", "rev-vdW-DF2 search for a saddle and its ends in our DFT code, with the learned potential PET-MAD choosing the steps, 3 runs (165 atoms): 1,280 to 7,042 s each on 16 vCPUs (AMD EPYC, Intel Xeon).", "rev-vdW-DF2 relaxation of a slab in our DFT code (140 atoms): 65 s on 16 vCPUs (AMD EPYC).", "rev-vdW-DF2 single point on a slab in our DFT code, with a search for lower electronic states, 3 runs (140 to 165 atoms): 54 to 587 s each on 16 vCPUs (AMD EPYC).", "r²SCAN+rVV10 single point on a slab in our DFT code, with a search for lower electronic states, 2 runs (140 to 165 atoms): 318 to 662 s each on 16 vCPUs (Intel Xeon).", "optB88-vdW single point on a slab in our DFT code, with a search for lower electronic states, 2 runs (140 to 165 atoms): 87 s each on 16 vCPUs (AMD EPYC, Intel Xeon).", "RPBE single point on a slab in our DFT code, with a search for lower electronic states, 2 runs (140 to 165 atoms): 33 to 81 s each on 16 vCPUs (AMD EPYC, Intel Xeon).", "searches for saddles and their ends with a learned potential, and not DFT (165 atoms): 13 s on one shared H100.", "rev-vdW-DF2 force constants of an adsorbate by finite differences in our DFT code, 5 runs (165 atoms): 2,292 to 3,438 s each on 16 vCPUs (Intel Xeon)."]}